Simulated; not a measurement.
{"formula": "Ti4VZn", "space_group": "C2/m", "property": "magnetocrystalline anisotropy and orbital moments", "method": {"name": "r²SCAN with spin–orbit coupling, in the projected form, by second variation, summed by tetrahedra", "program": "dft", "known_error": "On 20 ferromagnetic metals in our tests, given their measured structures and orders, it had the measured easy direction for 16 and the anisotropy constant within a factor of two for 10, but another order can reverse its sign. r²SCAN has no unique form for spins that can tilt. On 60 random magnets with small cells, in the DFT code but with smearing, older PAW data and coarser k-meshes, the spin–orbit part in its multicollinear form, which we trust less, differed from the projected form's by a median of 21%, and had the other sign for 6. In the projected form, second variation came within 10% of self-consistent runs for 56 of the 58 of those that had both."}, "notes": ["The anisotropy is for 0 K, and includes the dipolar energy. We haven't tested the orbital moments against measurements.", "An element's sites are numbered as they come in the structure.", "The remaining notes are on the crystal's structure and ground state.", "r²SCAN can give a metal moments that are too large, or that the real one lacks, and can choose the wrong order."], "caution": "Some of these results are doubtful; see the notes after them.", "structure": {"cell": {"a": 10.763, "b": 3.116, "c": 6.099, "beta": 106.6}, "sites": [["Ti", "4i", 0.3343, 0, 0.1654], ["Ti", "4i", 0.338, 0, 0.6726], ["V", "2a", 0, 0, 0], ["Zn", "2c", 0, 0, 0.5]], "relaxed_in": "r²SCAN", "starting_structure": "a calculated one from the Alexandria database"}, "values": {"anisotropy_constant_MJ_per_m3": 0.0051, "anisotropy_energy_meV_per_magnetic_atom": 0.0031, "easy_axis": "[0.05 −0.42 1]", "hard_axis": "[0.01 1 0.12]", "direction_is_clear_of_the_k_point_error": true, "orbital_moments_μB": {"spins along [0.05 −0.42 1]": {"Ti1": -0.004, "Ti2": -0.003, "V": -0.022}, "spins along [1 −0.05 0.35]": {"Ti1": -0.003, "Ti2": -0.002, "V": -0.021}}}, "ground_state": {"method": "r²SCAN", "program": "dft", "energy_above_hull_meV_per_atom": 17, "magnetic_order": "antiferromagnetic"}, "notes_on_the_results": {"notes": ["In the calculated order, spins are opposed in all of the V–V pairs at 3.12 Å. The real crystal's pattern can be another.", "Spin–orbit coupling is added to the collinear state by second variation. In r²SCAN the spin moments within atomic spheres are Ti1 ±0.23, Ti2 ±0.19, V ±2.14, Zn ±0.05 μB.", "The easiest direction is [0.05 −0.42 1]. Spins along [1 −0.05 0.35] cost 0.0031 meV per magnetic atom more, and along [0.01 1 0.12], the hardest, 0.0295. The barrier between the first two is K = 0.0051 MJ/m³, to within about 0.0009 from the k-points and how they are summed. The order has less symmetry than the crystal, and this is for the domain whose spins are reversed by the shortest step along [110] and kept by that along [1 −1 0].", "In meV per magnetic atom, the energy along [1 −0.05 0.35] less that along [0.05 −0.42 1] is made of −0.0006 from spin–orbit coupling in second variation with smearing, −0.0011 from removing the smearing and +0.0048 from the dipolar fields between the atoms (without a sample's shape). Half the change in each element's spin–orbit energy is Ti +0.0021, V −0.0006, Zn −0.0021. That splits what two elements cause together equally between them, and would add up to the first part if second order were exact. The shares leave out what removing the smearing adds, so they are at best a rough guide to which element causes the anisotropy.", "Orbital moments are means over a site's atoms, projected on orthogonalised (Löwdin) atomic orbitals, in second variation, and positive where parallel to the atom's spin.", "The elements' parts nearly cancel, so second variation may be far off a self-consistent result.", "The dipolar part is summed over the spin density of the run without spin–orbit coupling. It leaves out each atom's field on itself, taking an atom to be all the points that lie nearest to it.", "In its projected form, r²SCAN sees the spin density only along the direction that is being tested, so a tilt of the spins away from that direction has no exchange field.", "The finest k-mesh has 1,920 points. The directions' energies are summed on it by tetrahedra, which have no smearing but converge more slowly with the k-mesh. The density, the spin and orbital moments and the elements' shares have a Gaussian smearing of 0.1 eV. The PAW data and the cutoff, of 429 eV, are the defaults of the DFT code."]}, "run_times": {"this_property": ["r²SCAN single point (12 atoms, 240 k-points, spin-polarised): 44 s on 8 vCPUs (Intel Xeon).", "NumPy and SciPy, dipolar sum over the spin density: 5 s on 8 vCPUs (Intel Xeon).", "r²SCAN single point with force-theorem magnetic anisotropy, continued from the converged state (12 atoms, 240 k-points, 1,920-point k-mesh for the non-self-consistent bands, spin-polarised): 14 min on 8 vCPUs (Intel Xeon).", "Together these used 2.0 vCPU-hours."]}}